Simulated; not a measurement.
{"formula": "MgScGaO4", "space_group": "Imma", "property": "point defect", "of": {"defect": "O vacancy", "site": ["O", "8h", 0, 0.007, 0.2468]}, "method": {"name": "r²SCAN supercell at one k-point, searched from several starting structures in PBEsol, corrected for its size, and set against HSE06's band edges", "program": "VASP 6.6.1, with our DFT code for the band edges and the permittivity, and pydefect 0.10.1 for the correction", "known_error": "Seven anion vacancies' levels were 0.6 eV from measured ones on average; formation energies were 0.5 eV off for Schottky and Frenkel pairs, nearly all in halides, and a like calculation of neutral oxygen vacancies was 0.8 eV off."}, "notes": ["The remaining notes are on the crystal's structure and ground state.", "The gap in r²SCAN is typically 20 to 30% too narrow, by our tests."], "caution": "Some of these results are doubtful; see the notes after them.", "values": {"host_band_gap_eV": 4.78, "stable_charges": [2, 1, 0], "further_charges_may_be_stable": true, "transition_levels": [{"charges": "+2/+1", "above_valence_band_eV": 2.89, "below_conduction_band_eV": 1.89}, {"charges": "+1/0", "above_valence_band_eV": 2.95, "below_conduction_band_eV": 1.83}], "formation_energy_with_fermi_level_at_valence_band_top_eV": {"+2": -3.83, "+1": -0.94, "0": 2.01}, "formation_energy_with_fermi_level_in_mid_gap_eV": 0.95, "growth_for_these_energies": {"favours_the_defect": "most", "chemical_potentials_from_elements_at_0_K_eV": {"O": -3.6}, "in_equilibrium_with": ["the phases into which the crystal would decompose, in its place", "elemental Ga", "solid MgO from the Materials Project", "solid MgGa₂O₄ from OQMD"]}, "opposite_growth": {"chemical_potentials_from_elements_at_0_K_eV": {"O": -1.1}, "in_equilibrium_with": ["the phases into which the crystal would decompose, in its place", "O₂ gas at 1000 K and 1 bar"], "adds_to_formation_energy_eV": 2.5}, "unpaired_electrons": {"+2": 0, "+1": 1, "0": 0}, "capture_of_a_carrier": {"charge_before": 1, "captures": "hole", "zero_phonon_line_eV": 2.89, "relaxation_energy_eV": 1.71, "mean_phonon_energy_meV": 43, "huang_rhys_factor": 39.8, "classical_barrier_to_nonradiative_capture_eV": 0.2, "emission_peak_if_radiative_eV": 1.18, "emission_width_at_300_K_eV": 0.77}}, "structure": {"cell": {"a": 5.943, "b": 6.068, "c": 8.454}, "sites": [["Mg", "4c", 0.25, 0.25, 0.25], ["Sc", "4a", 0, 0, 0], ["Ga", "4e", 0, 0.25, 0.6293], ["O", "8h", 0, 0.007, 0.2468], ["O", "8i", 0.2435, 0.25, 0.0031]], "relaxed_in": "r²SCAN", "starting_structure": "a calculated one from the Alexandria database"}, "ground_state": {"method": "r²SCAN", "program": "our DFT code", "energy_above_hull_meV_per_atom": 36, "magnetic_order": "none"}, "notes_on_the_results": {"notes": ["Charges from +2 to 0 were calculated, in a supercell of 84 atoms whose images lie 10.3 Å apart. There, at one mean-value k-point, away from Γ, VASP relaxed seven defect structures with PBEsol, and then, with r²SCAN, the best at each charge that the defect held. A relaxation stops, often at its first step in the second functional, once it is predicted to gain under 4 meV more in the first or 8 meV in the second, and that gain is counted. One that runs out of steps may have up to 50 meV left. The size correction (after Kumagai and Oba) uses a static permittivity of 11.2 to 12.2 by axis. Of two sites it is on the one that is lowest at a charge of +2, by 0.63 eV in PBEsol. Its other charges were started only there, and on another site its levels may differ.", "Aligned by the mean electrostatic potential, HSE06's valence-band top lies 0.77 eV below r²SCAN's, and its conduction-band bottom 0.38 eV above r²SCAN's, whose gap is 3.63 eV with the supercell's settings. Unless it is said below, a deep level stays put while those edges move, so its depth changes by that edge's shift.", "At a charge of +2, its nearest Ga (at first 1.88 Å away) moves about 0.85 Å outwards, its 2 nearest Mg (at first 2.09 Å away) move about 0.25 Å outwards, and its nearest Sc (at first 2.09 Å away) moves about 0.25 Å outwards. At a charge of +1, with one unpaired electron and 42% of the atoms' spin on one Ga, its nearest Ga (at first 1.88 Å away) moves about 0.1 Å outwards, its 2 nearest Mg (at first 2.09 Å away) move about 0.15 Å outwards, and its nearest Sc (at first 2.09 Å away) moves about 0.15 Å outwards. At a charge of 0, its nearest Ga (at first 1.88 Å away) moves about 0.3 Å inwards, its 2 nearest Mg (at first 2.09 Å away) move about 0.1 Å outwards, and its nearest Sc (at first 2.09 Å away) moves about 0.1 Å outwards.", "These energies put the crystal 36 meV per atom above its competing phases of other formulas, so it is taken as level with them, which narrows the chemical potentials' range or fixes them.", "At a charge of +1 the defect can capture a hole from the valence-band top, which frees 2.89 eV. The atoms then move, by 6.5 amu^½ Å in mass-weighted distance, and give 1.71 eV to phonons, so the emission peaks at 1.18 eV. Of that relaxation, 0.40 eV is the correction for the cell's size, mostly for the ions' polarisation beyond it. The motion and its forces are only those within the cell. By the forces that set off that motion, the phonons' mean energy is 43 meV, and so the Huang–Rhys factor is 40. That makes the band 0.64 eV wide at half its height in the cold, and 0.77 eV at 300 K. The two states' parabolas cross 0.20 eV up, which is the classical barrier to capture without light. Any error in HSE06's gap passes into these energies. Stiff modes rule the phonons' mean energy, so the Huang–Rhys factor is a lower bound. The hole is taken from its band's edge, though by this method it first traps itself in this crystal, by 0.59 eV, which would lower the zero-phonon line by as much. In our tests in GaN, this method's emission peaks were 0.15 to 0.9 eV too low.", "No run was made at a negative charge, since the search stops where PBEsol shows no level of the defect's own for more electrons, so such a state isn't ruled out.", "O₂ is taken as no richer than at 1000 K and 1 bar, and all else is at 0 K. With the Fermi level less than 1.92 eV above the valence-band top its energy is below zero, so it would form until it had pushed the Fermi level back.", "The charge +1 is stable by only 0.03 eV, which is within this method's error, so it may not be stable at all. HSE06 often makes so wide a gap too narrow, by a few tenths of an eV or, in the widest, by over 2 eV, so levels may lie further from one edge or both than is given, and one just inside the true gap may be missed. The edges' error also passes into the formation energies of charged states, and of those with a shallow or localised carrier."]}, "run_times": {"this_property": ["Our DFT code, r²SCAN single point (14 atoms, 4×4×4 k-mesh): 8 s on 4 vCPUs (Intel Xeon).", "Our DFT code, HSE06 single point with band energies (14 atoms, 45 k-points, bands at 2 k-points): 18 s on 16 vCPUs (AMD EPYC).", "Our DFT code, r²SCAN single point with band energies (14 atoms, 5×5×5 k-mesh, bands at 4 k-points): 10 s on 4 vCPUs (Intel Xeon).", "Our DFT code, r²SCAN DFPT Γ-point phonons, permittivity and Born charges with their ground state (14 atoms, 4×4×4 k-mesh, further k-points of its own for the field's response): 21 s on 16 vCPUs (AMD EPYC).", "pydefect, finite-size charge corrections, 9 runs: 2 to 3 s each on 4 vCPUs, summing to 22 s.", "Its runs, timed or not, include those on the perfect crystal, and any on an element, but not those behind its hull of competing phases."]}}